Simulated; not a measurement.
{"material": "amorphous Ti₆₀Al₄₀ oxide", "nominal_atomic_percent": {"Al": 14.29, "O": 64.29, "Ti": 21.43}, "how_its_cells_were_made": "The learned potential PET-MAD-S 1.6 cooled 6 melts of about 98 atoms (starting temperature 3000 to 3600 K) at 65 to 80 K/ps, with its pressure corrected to DFT's, to 45% of their starting temperature, and then to 300 K in a few ps. VASP, in r²SCAN+rVV10 without spin, then relaxed each glass's atoms and volume at 0 K. Springs kept the hot anions from pairing. So fast a quench leaves more disorder than a real glass has, and the composition may really crystallise or unmix.", "cell": "Number 5 of 6. One cell's values scatter about the glass's.", "atoms_in_the_cell": {"Al": 14, "O": 63, "Ti": 21}, "structure": {"method": "A learned potential's quench, last relaxed in r²SCAN+rVV10 by our DFT code.", "cubic_cell_side_angstrom": 10.21, "positions_angstrom": {"Al": [[7.69, 9.98, 3.8], [0.59, 2.64, 1.51], [4.82, 0.12, 5.46], [3.68, 3.08, 6.04], [10.04, 0.29, 5.81], [9.32, 2.22, 8.8], [2.17, 1.52, 3.85], [5.84, 5.48, 6.11], [2.07, 0.14, 0.81], [2.96, 7.13, 9.94], [4.44, 6.96, 2.31], [9.79, 8.16, 3.73], [2.98, 4.52, 0.59], [6.74, 2.52, 5.64]], "O": [[6.96, 6.33, 0.82], [2.19, 8.57, 0.51], [8.5, 5.38, 3.0], [6.99, 6.45, 5.28], [9.89, 1.9, 0.25], [3.22, 2.78, 10.17], [4.39, 3.2, 7.72], [3.82, 8.16, 3.41], [5.46, 1.77, 9.53], [5.05, 1.88, 5.57], [0.86, 1.59, 5.02], [6.63, 8.76, 8.73], [9.5, 3.06, 2.64], [4.8, 6.54, 7.1], [7.98, 3.39, 9.08], [0.44, 8.7, 8.64], [9.22, 5.06, 0.35], [3.88, 0.42, 1.17], [1.91, 0.68, 9.27], [10.11, 7.24, 2.09], [7.76, 1.48, 4.58], [5.86, 4.57, 9.48], [1.27, 8.67, 3.65], [0.3, 3.61, 8.36], [2.49, 6.74, 5.52], [8.88, 6.57, 8.23], [4.58, 4.55, 5.29], [5.92, 9.83, 4.07], [9.36, 9.79, 4.34], [7.06, 1.67, 7.21], [5.97, 9.53, 6.61], [2.86, 7.78, 8.18], [8.78, 9.31, 6.77], [5.21, 1.75, 2.77], [5.54, 8.39, 1.76], [4.78, 7.59, 9.65], [2.26, 4.31, 6.44], [1.08, 5.36, 3.57], [1.32, 4.19, 1.22], [1.02, 6.5, 9.99], [9.89, 7.11, 5.27], [6.65, 3.57, 4.08], [7.94, 8.16, 3.32], [8.25, 0.7, 9.19], [4.01, 10.07, 8.46], [9.87, 1.5, 7.2], [10.04, 4.11, 5.7], [0.94, 6.23, 7.4], [3.66, 9.17, 6.27], [2.57, 1.81, 6.98], [8.47, 8.65, 0.38], [3.36, 0.22, 4.14], [6.7, 4.04, 6.7], [1.72, 1.46, 2.14], [6.84, 3.17, 1.42], [0.3, 9.85, 1.13], [3.03, 5.36, 9.09], [5.45, 5.78, 3.1], [3.33, 6.2, 1.23], [7.82, 0.68, 2.18], [1.13, 9.3, 6.31], [4.2, 3.86, 1.82], [3.12, 2.94, 4.24]], "Ti": [[3.56, 1.72, 8.66], [10.12, 5.39, 2.13], [4.82, 2.23, 1.03], [7.17, 6.48, 3.53], [9.84, 7.73, 7.2], [2.12, 9.53, 7.91], [0.83, 2.87, 6.56], [4.61, 9.86, 2.74], [4.86, 8.45, 7.85], [7.36, 4.53, 0.3], [10.15, 5.38, 8.92], [2.54, 8.44, 4.81], [0.85, 5.59, 5.31], [6.21, 3.17, 8.33], [4.8, 3.7, 3.59], [0.22, 8.11, 0.39], [6.49, 7.92, 0.23], [7.81, 2.53, 2.95], [7.41, 10.11, 7.66], [8.82, 0.25, 0.67], [2.97, 5.91, 7.33]]}}, "density": {"method": "The volume that VASP's r²SCAN+rVV10 gave after the learned potential's quench.", "known_error": "It was 4% from the measured density (root mean square) in 45 oxide glasses and dense films.", "g_per_cm3": 3.73}, "thermal_conductivity": {"method": "Calculated by the harmonic theory of Allen and Feldman, in r²SCAN+rVV10 without spin, by our plane-wave PAW DFT code. That relaxed the cell's atoms again at its volume, to 0.003 eV/Å, and found its force constants by perturbation theory, at 500 eV and Γ. They were interpolated to 4×4×4 wavevectors, with the long-ranged forces of the Born charges. A mode's diffusivity sums its couplings to the others by the heat flux, and we gave that sum's delta function a Gaussian's standard deviation of 1.4 meV, which is four spacings of the lower half of the modes. The modes have Bose–Einstein statistics, and the structure is frozen at every temperature. Anharmonicity, the long free paths of sound waves, any electrons' heat and a film's interfaces are left out.", "known_error": "It usually reads low, and it failed its check on films. For about 55 bulk oxide glasses at room temperature, it gave a median 0.8 of the measured value, and 0.65 to 1.1 for eight in ten. About a quarter of those were measured as diffusivities, which we multiplied by our own heat capacities. For 19 oxide and nitride films the median was 0.8 too, but that range was 0.5 to 1.6, and it predicted the changes between one laboratory's films no better than assuming none. In–Zn and In–Ga–Zn oxides read 0.45 to 0.75, and no oxide of Hf or Zr could be checked. Other temperatures are nearly unchecked, and the cold values can be much lower still, as Si₃N₄'s was at 100 K.", "at_300_k_w_per_m_k": 1.27, "along_x_y_and_z_at_300_k_w_per_m_k": [1.16, 1.29, 1.35], "by_temperature_w_per_m_k": {"100 K": 0.503, "150 K": 0.785, "200 K": 1.0, "250 K": 1.16, "300 K": 1.27, "400 K": 1.41, "500 K": 1.49, "600 K": 1.54}}, "dielectric_response": {"method": "Perturbation theory in r²SCAN+rVV10 by our DFT code, on a shifted 2×2×2 mesh, with the ions' part from the harmonic modes at Γ. One soft mode can dominate that part in a cell.", "known_error": "These weren't themselves checked against measurements. In 356 oxide cells both constants were a median 2% above those of a method in VASP, whose static constant erred by about 25% against measured oxides. That one was 1.6 to 1.8 times too high for five of nine films with much La or Zr, and only 0.4 to 0.6 of the four highest measured constants, those of Nb₂O₅, SrTa₂O₆, LaLuO₃ and a bismuth borate.", "electronic_dielectric_constant": 4.56, "static_dielectric_constant": 20.7, "mean_born_charges_e": {"Al": 3.16, "O": -2.31, "Ti": 4.83}}, "run_times": ["r²SCAN+rVV10 relaxation, perturbation theory with a field and Allen–Feldman sums in our DFT code (98 atoms): 374 s on 16 vCPUs (AMD EPYC)."]}